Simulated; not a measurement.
{"formula": "Na2PbPuSe4", "space_group": "P2/m", "property": "electric field gradients and quadrupole couplings", "method": {"name": "r²SCAN+rVV10", "program": "dft", "known_error": "In our tests on 74 crystals, none a known magnet or with a U, 83 quadrupole couplings lay typically 10% from the measured ones, but small ones can be far off, and in four salts with nearly degenerate d orbitals Fe's Mössbauer splittings were mostly 1.6 to 3 times too large."}, "notes": ["The gradients are for atoms at rest. Vzz is the tensor's principal value of largest size. A coupling is the size of eQVzz/h, for the isotope's tabulated quadrupole moment Q (Stone, IAEA, INDC(NDS)-0833, 2021). A site's number counts its element's sites in the structure's order.", "Spin–orbit coupling is left out, which can move the gradients at and beside Pb and Pu. In our tests it moved some heavy elements' by next to nothing, and Bi's in Bi₂Se₃ by over half.", "We haven't compared a gradient at Pb with measurement, so the known error doesn't cover it.", "The gradients are those of the magnetic state, whose order, uneven filling of the orbitals or slight distortion can give a site a gradient or an asymmetry that the structure's symmetry forbids. Where it makes a site's atoms differ, the largest is given. An NQR line leaves out the hyperfine field of that order, which would split it.", "The remaining notes are on the crystal's structure and ground state.", "A partly filled 5f shell has several states in r²SCAN, and a calculation can end in one that is up to 0.1 eV per atom above the lowest, with another gap and another ranking of the magnetic orders.", "r²SCAN puts the filled 5f levels of plutonium too high and the empty ones too low, so the real gap may be much wider than r²SCAN's.", "r²SCAN+rVV10 can choose the wrong magnetic order, or give one to a crystal that really has none."], "caution": "The crystal's structure or ground state is in some doubt; see the notes after the results.", "structure": {"cell": {"a": 7.208, "b": 4.233, "c": 7.402, "beta": 109.41}, "sites": [["Na", "1a", 0, 0, 0], ["Na", "1f", 0, 0.5, 0.5], ["Pb", "1e", 0.5, 0.5, 0], ["Pu", "1g", 0.5, 0, 0.5], ["Se", "2m", 0.2613, 0, 0.7309], ["Se", "2n", 0.2664, 0.5, 0.2709]], "relaxed_in": "r²SCAN+rVV10", "starting_structure": "a calculated one from the Alexandria database"}, "values": {"sites": {"Na1": {"Vzz_1e21_V_per_m2": -0.176, "asymmetry": 0.46, "Vzz_axis": "at 49° to its shortest bond (to Se)", "isotope": "23Na", "quadrupole_coupling_size_MHz": 0.441, "highest_NQR_line_MHz": 0.228}, "Na2": {"Vzz_1e21_V_per_m2": 0.177, "asymmetry": 0.33, "Vzz_axis": "at 50° to its shortest bond (to Se)", "isotope": "23Na", "quadrupole_coupling_size_MHz": 0.445, "highest_NQR_line_MHz": 0.227}, "Pb": {"Vzz_1e21_V_per_m2": 2.25, "asymmetry": 0.51}, "Pu": {"Vzz_1e21_V_per_m2": null}, "Se1": {"Vzz_1e21_V_per_m2": -6.83, "asymmetry": 0.23}, "Se2": {"Vzz_1e21_V_per_m2": 4.84, "asymmetry": 0.39}}}, "ground_state": {"method": "r²SCAN+rVV10", "program": "dft", "energy_above_hull_meV_per_atom": 14, "magnetic_order": "antiferromagnetic"}, "notes_on_the_results": {"notes": ["In 10²¹ V/m², Vzz comes out as +14.0 (asymmetry 0.05) at Pu. That isn't given as a value, since the f shell may be partly filled, and this calculation can't be relied on for which of its orbitals are filled.", "The remaining notes are on the crystal's structure and ground state.", "The ground state's moments on plutonium are the spins alone, without the orbital moments that spin–orbit coupling brings. The real moments on plutonium, and their order, may be quite different, or they may vanish."]}, "run_times": {"this_property": ["r²SCAN+rVV10 single point with electric field gradients (16 atoms, 105 k-points, spin-polarised): 2.2 min on 16 vCPUs (AMD EPYC)."]}}